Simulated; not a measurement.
{"formula": "MgSiO3", "space_group": "R-3", "property": "point defect", "of": {"defect": "Yb on Mg's site"}, "method": {"name": "HSE06 supercell at one k-point, with the atoms held where r²SCAN left them after a search in PBEsol, and corrected for its size", "program": "VASP 6.6.1, with our DFT code for the band gap and the permittivities, and pydefect 0.10.1 for the correction", "known_error": "Levels of a 4f shell weren't checked against measurement, but in r²SCAN Eu's lay 1.1 and 2.9 eV nearer the valence band, in two crystals, than an empirical model of spectra puts them."}, "notes": ["Charges from +4 to −2 were calculated, in a supercell of 80 atoms whose images lie 9.5 Å apart. There, at one mean-value k-point, away from Γ, VASP relaxed 26 defect structures with PBEsol, and then, with r²SCAN, the best at each charge that the defect held. A relaxation stops, often at its first step in the second functional, once it is predicted to gain under 4 meV more in the first or 8 meV in the second, and that gain is counted. One that runs out of steps may have up to 50 meV left. The size correction (after Kumagai and Oba) uses a static permittivity of 9.2 to 9.3 by axis.", "VASP then ran HSE06 on four of the defect's structures and on the perfect cell, with the atoms held. Those are the states that were stable in r²SCAN or might become so, with any other spin that lay lowest in PBEsol but that neither of the two could hold, and the hybrid hasn't tested any other charge. The valence-band top is the perfect cell's highest level, moved by r²SCAN's step from its k-point to the true top, and the gap of 8.1 eV is HSE06's by our DFT code.", "Where Yb has a partly filled d or f shell, its levels are less sure, since its structures and spins come from semilocal functionals, and a hybrid too can misplace such a shell. Spin–orbit coupling is left out, though it is strong in the f shell of Yb.", "An electron that might trap itself beside it wasn't sought. Only the nearest neighbours are listed, so longer bonds may be left out.", "The remaining notes are on the crystal's structure and ground state.", "The gap in r²SCAN is typically 20 to 30% too narrow, by our tests."], "caution": "Some of these results are doubtful; see the notes after them.", "structure": {"cell": {"a": 4.731, "c": 13.562}, "sites": [["Mg", "6c", 0, 0, 0.1404], ["Si", "6c", 0, 0, 0.3422], ["O", "18f", 0.0113, 0.3807, 0.9264]], "relaxed_in": "r²SCAN", "starting_structure": "a calculated one from the Materials Project"}, "values": {"host_band_gap_eV": 8.13, "stable_charges": [1, 0], "further_charges_may_be_stable": true, "transition_levels": [{"charges": "+1/0", "above_valence_band_eV": 5.04, "below_conduction_band_eV": 3.1}]}, "ground_state": {"method": "r²SCAN", "program": "our DFT code", "energy_above_hull_meV_per_atom": 109, "magnetic_order": "none"}, "notes_on_the_results": {"notes": ["As the Fermi level rises through the gap, the defect's charge goes from +1 to 0. (+1/0) lies 5.04 eV above the valence-band top and 3.10 eV below the conduction-band bottom. No negative state was found to be stable in the gap.", "Counting from the valence-band top, the study from r²SCAN's energies, in the same gap, has (+2/+1) at 0.53 eV; (+1/0) at 4.67 eV.", "At a charge of 0, it has 6 O at 2.13 to 2.35 Å, where Mg had 6 O at 1.99 to 2.17 Å. At a charge of +1, with one unpaired electron and 99% of the atoms' spin on one Yb, it has 6 O at 2.07 to 2.27 Å, where Mg had 6 O at 1.99 to 2.17 Å.", "At a charge of +4 the run of a structure that isn't among the stable ones in r²SCAN didn't finish soundly, and is left out.", "HSE06 often makes so wide a gap too narrow, by a few tenths of an eV or, in the widest, by over 2 eV, so levels may lie further from one edge or both than is given, and one just inside the true gap may be missed.", "The remaining notes are on the crystal's structure and ground state.", "The crystal lies 109 meV per atom above another structure of this formula, a measured one (COD 1548551) in space group P2_1/c."]}, "run_times": {"this_property": ["Our DFT code, r²SCAN single point (10 atoms, 100 k-points): 5 s on 4 vCPUs (AMD EPYC).", "Our DFT code, HSE06 single point with band energies (10 atoms, 4×4×4 k-mesh, bands at 1 k-point): 11 s on 16 vCPUs (AMD EPYC).", "Our DFT code, r²SCAN single point with band energies (10 atoms, 6×6×6 k-mesh, bands at 4 k-points): 7 s on 4 vCPUs (AMD EPYC).", "Our DFT code, r²SCAN DFPT Γ-point phonons, permittivity and Born charges with their ground state (10 atoms, 100 k-points, further k-points of its own for the field's response): 11 s on 16 vCPUs (AMD EPYC).", "pydefect, finite-size charge corrections, 30 runs: 2 to 4 s each on 4 vCPUs (AMD EPYC), summing to 71 s.", "Its runs, timed or not, include those on the perfect crystal, and the semilocal search for the defect's structures."]}}